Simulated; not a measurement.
{"material": "amorphous SiO₂/largely crystalline HfO₂ with an oxide layer of 50% Dy and 50% Y", "family": "dipole layers between amorphous silica and largely crystalline hafnia", "design": {"dopant": "Dy", "codopant": "Y", "share": 50}, "added_cations_1e14_per_cm2": {"Dy": 3.63, "Y": 3.63}, "method": "Learned potentials made this structure. NEP89 quenched the two films, and PET-MAD relaxed them, and then, with every mass set to 25 u, melted the middle of the stack at 5000 K, held it at 3200 K for 4.5 ps, cooled it to 1400 K in 9 ps and then to 100 K, and relaxed it. r²SCAN in our DFT code at 500 eV (PAW, Γ point, dipole correction) then relaxed it for up to 12 steps, towards 0.12 eV/Å. Atoms tagged 0 stayed where the potentials put them, and those tagged 2 moved as one body. The undoped stacks' and crystalline oxides' values were calculated beforehand in our DFT code, with the same PAW files. A threshold shift is the vacuum step of a blank, which is the same stack with a layer of HfO₂, less this stack's. The learned potential is poor for open 4f shells, so it melted Y in place of Dy, and only the DFT relaxation tells the two apart. There Dy is trivalent, with its 4f electrons held in the core, so their levels are left out of the gap.", "check_against_measurements": "This method missed its check: for six elements, differences between mean shifts were 0.32 V off, where 0.25 was allowed and predicting no change gives 0.44. That supports a large change's direction, and not its size. The other quantities are unchecked. Measured with Dy alone, in other stacks: about −0.25 V from a 1 nm cap, of which an unknown share reached the interface (Van Elshocht et al., Journal of Vacuum Science and Technology B 27, 209, 2009). Measured with Y alone, in other stacks: −0.14 V for 0.1 nm of its oxide, and −0.22 V for 0.7 nm (Zheng et al., IEEE Transactions on Electron Devices, 2022).", "limits": "There is no silicon channel, gate metal or fixed charge, and the layer was put at the interface by hand. The potentials have no explicit long-range electrostatics. PET-MAD's energies favour large dipoles more than r²SCAN's do, so it probably exaggerates differences between layers. The slab's free faces can set its gap. The melt's height is fixed by an assumed volume for each oxide, which the added thickness mostly repeats.", "note": "This is one small glass. Its step scatters from glass to glass by 0.6 to 1.2 V, depending on the layer, so only the mean of many is a prediction. A state's shares are as our DFT code divides it among the atoms, and another division would give other shares.", "caution": "Some of these results are doubtful; see the notes after them.", "zero_of_the_shifts": "The blank only adds HfO₂ to HfO₂, which should shift nothing, yet its vacuum step lies 0.26 ± 0.05 V from that of the stack with no layer, for an unknown cause. So the zero of these shifts is unsure by about that much, and those from the blank were mostly more negative than the measured ones.", "threshold_shift_of_all_cells_V": {"mean": -0.301, "standard_error": 0.07, "cells": 128, "mean_from_the_stack_with_no_layer": -0.036}, "r2SCAN": {"vacuum_step_hafnia_less_silica_eV": -1.333, "slab_gap_eV": 4.213, "highest_filled_state_shares": {"O": 0.96, "Si": 0.01, "Hf": 0.02, "Y": 0.01, "Dy": 0.01}, "lowest_empty_state_shares": {"O": 0.39, "Si": 0.0, "Hf": 0.6, "Y": 0.0, "Dy": 0.0}, "threshold_shift_V": 0.357, "largest_force_left_eV_per_angstrom": 0.645, "dopants": {"Dy": {"effective_coordination_number": 4.77, "oxygen_bond_angstrom": 2.222, "share_of_its_oxygens_on_Si": 0.39, "share_of_its_oxygens_on_Hf": 0.67}, "Y": {"effective_coordination_number": 5.11, "oxygen_bond_angstrom": 2.257, "share_of_its_oxygens_on_Si": 0.37, "share_of_its_oxygens_on_Hf": 0.74}}, "Si_O_Si_bridges": 42, "oxygens_on_one_Si": 12, "O_O_bonds": 0}, "structure_from_the_learned_potentials": {"cell_angstrom": [10.5, 10.5, 29.0], "elements": "O O O O O O Si O Si Si Si O O O O O Si Si Si O O O O O O Si Si Si O O O Si O O O O Si O O O O Si O O O O Si Si O O Si Si O O Si O O O O O Si Si Si Si O O O Si O O O Si O O Hf O O Hf O Hf O O O Hf O Hf O O O O Hf O Hf Hf Hf Hf O O O O O O Hf O O O Hf O Hf O O O O Hf O O Hf Hf O O O Hf O O Hf O Hf O O O Hf Hf O O O Hf Hf O O O O Hf O O O Y O O O Y O Dy O O Y Dy O O O Y Dy O Dy O", "tags": "10111001101101000101001001100010000101111001000010001111001111100101010121112212222122111221211121121122211112112222121221122112211122122111222111111111111111111111", "positions_angstrom": [[7.813, 2.737, 9.528], [5.072, 6.774, 6.308], [4.56, 6.836, 9.85], [7.496, 4.527, 11.528], [0.429, 7.981, 11.463], [7.881, 7.636, 5.971], [1.552, 8.604, 6.314], [7.064, 7.059, 10.68], [3.259, 5.794, 9.541], [4.148, 9.952, 6.146], [7.973, 10.441, 11.386], [1.713, 6.349, 9.472], [2.979, 3.093, 6.216], [3.238, 2.093, 11.886], [3.766, 5.393, 8.038], [9.77, 1.144, 8.403], [4.413, 2.364, 6.447], [3.194, 10.083, 16.452], [8.202, 1.289, 8.807], [3.264, 4.517, 10.54], [1.189, 4.68, 7.797], [5.832, 3.13, 6.139], [1.691, 10.405, 11.996], [2.469, 7.542, 7.178], [9.342, 5.638, 5.25], [10.471, 6.414, 11.519], [3.271, 0.453, 11.707], [9.357, 4.074, 5.697], [6.7, 7.83, 8.163], [0.802, 9.751, 7.177], [9.042, 6.452, 12.393], [0.252, 5.694, 8.658], [4.373, 0.968, 5.599], [9.897, 6.681, 7.658], [2.63, 5.498, 5.715], [6.496, 5.117, 9.143], [3.447, 0.871, 8.6], [7.594, 1.454, 11.829], [0.672, 9.779, 9.67], [5.438, 3.154, 10.694], [0.931, 5.618, 12.497], [7.42, 2.819, 6.419], [1.883, 1.278, 8.417], [3.516, 6.606, 17.958], [0.444, 3.66, 5.609], [4.423, 2.023, 8.036], [1.805, 4.212, 6.341], [0.62, 0.262, 8.417], [7.139, 9.369, 12.195], [3.784, 10.035, 7.739], [9.432, 7.019, 6.118], [6.34, 7.835, 6.585], [4.21, 10.102, 12.677], [9.962, 5.648, 10.092], [6.156, 6.735, 9.371], [4.524, 6.529, 15.446], [8.34, 2.939, 5.011], [7.462, 1.465, 7.352], [4.688, 0.123, 16.143], [3.671, 0.36, 10.121], [4.052, 3.474, 11.531], [7.518, 6.155, 11.948], [3.179, 6.831, 16.299], [3.541, 6.37, 6.764], [8.438, 3.956, 7.095], [7.798, 0.029, 9.735], [2.795, 9.296, 5.441], [6.798, 3.844, 10.156], [5.598, 9.187, 6.021], [9.594, 10.269, 11.706], [0.24, 7.899, 5.574], [0.486, 9.576, 11.243], [7.798, 3.196, 21.971], [1.213, 4.96, 20.089], [10.307, 4.99, 18.668], [9.247, 5.024, 15.954], [7.797, 10.197, 21.972], [3.959, 1.442, 22.468], [2.065, 0.409, 15.728], [1.294, 6.691, 23.563], [7.842, 1.444, 23.928], [10.326, 6.693, 22.169], [10.325, 3.193, 22.171], [7.618, 3.391, 19.959], [2.589, 4.942, 23.939], [1.294, 3.191, 23.564], [8.989, 8.486, 20.214], [2.999, 8.474, 16.26], [9.666, 1.691, 16.536], [7.841, 4.944, 23.926], [6.549, 3.191, 23.558], [3.671, 8.384, 20.27], [9.211, 4.942, 22.456], [2.432, 3.136, 19.756], [8.508, 2.477, 13.18], [7.589, 10.095, 19.928], [0.148, 1.442, 23.984], [0.832, 3.226, 18.287], [6.746, 1.73, 16.62], [5.402, 1.441, 23.989], [8.76, 0.854, 14.255], [8.717, 1.503, 20.236], [1.295, 10.191, 23.564], [0.147, 4.943, 23.985], [2.548, 6.695, 21.982], [9.042, 4.974, 20.334], [7.971, 3.355, 16.358], [8.762, 3.442, 18.288], [5.042, 1.458, 17.802], [10.324, 10.192, 22.173], [9.385, 8.502, 16.541], [3.617, 1.422, 20.309], [5.072, 10.192, 22.176], [6.548, 6.691, 23.557], [2.589, 1.445, 23.94], [5.401, 8.441, 23.989], [2.296, 6.711, 19.809], [9.212, 1.442, 22.456], [1.08, 1.498, 20.084], [2.546, 3.196, 21.981], [7.799, 6.696, 21.971], [7.536, 6.758, 19.859], [8.88, 6.611, 18.356], [2.589, 8.444, 23.938], [3.961, 8.442, 22.466], [6.457, 8.429, 20.192], [10.181, 8.457, 18.44], [5.401, 4.942, 23.989], [7.841, 8.443, 23.926], [7.357, 3.488, 14.347], [2.19, 10.287, 19.869], [10.141, 1.492, 18.556], [0.147, 8.441, 23.986], [5.072, 3.192, 22.176], [8.689, 10.285, 18.293], [6.548, 10.191, 23.558], [9.212, 8.442, 22.456], [0.71, 10.265, 18.302], [5.987, 0.016, 18.811], [6.33, 6.899, 18.115], [5.073, 6.691, 22.174], [3.959, 4.941, 22.468], [2.546, 10.198, 21.982], [3.688, 4.93, 20.222], [6.467, 4.648, 16.554], [5.693, 8.732, 13.553], [6.544, 6.472, 13.218], [1.972, 5.945, 15.738], [6.089, 2.779, 18.953], [4.964, 8.544, 18.578], [1.198, 8.464, 19.999], [0.376, 1.17, 14.809], [0.854, 6.716, 18.265], [3.347, 10.309, 18.122], [7.84, 6.885, 16.406], [5.546, 4.909, 14.423], [4.324, 4.156, 12.948], [6.833, 8.654, 15.41], [6.487, 5.07, 20.063], [7.978, 10.344, 16.134], [5.063, 4.856, 18.416], [10.384, 3.027, 13.78], [0.456, 5.108, 14.497], [3.676, 3.021, 18.059]]}, "structure_after_r2SCAN": {"cell_angstrom": [10.5, 10.5, 29.0], "elements": "O O O O O O Si O Si Si Si O O O O O Si Si Si O O O O O O Si Si Si O O O Si O O O O Si O O O O Si O O O O Si Si O O Si Si O O Si O O O O O Si Si Si Si O O O Si O O O Si O O Hf O O Hf O Hf O O O Hf O Hf O O O O Hf O Hf Hf Hf Hf O O O O O O Hf O O O Hf O Hf O O O O Hf O O Hf Hf O O O Hf O O Hf O Hf O O O Hf Hf O O O Hf Hf O O O O Hf O O O Y O O O Y O Dy O O Y Dy O O O Y Dy O Dy O", "tags": "10111001101101000101001001100010000101111001000010001111001111100101010121112212222122111221211121121122211112112222121221122112211122122111222111111111111111111111", "positions_angstrom": [[7.796, 2.776, 9.456], [5.072, 6.774, 6.308], [4.562, 6.884, 9.825], [7.593, 4.616, 11.376], [0.528, 8.031, 11.482], [7.881, 7.636, 5.971], [1.552, 8.604, 6.314], [7.121, 7.116, 10.578], [3.264, 5.838, 9.533], [4.148, 9.952, 6.146], [8.012, 10.546, 11.415], [1.716, 6.381, 9.447], [2.979, 3.093, 6.216], [3.262, 2.196, 11.861], [3.766, 5.393, 8.038], [9.77, 1.144, 8.403], [4.413, 2.364, 6.447], [3.61, 10.798, 15.8], [8.202, 1.289, 8.807], [3.28, 4.59, 10.555], [1.189, 4.68, 7.797], [5.832, 3.13, 6.139], [1.691, 10.505, 11.995], [2.469, 7.542, 7.178], [9.342, 5.638, 5.25], [10.546, 6.469, 11.51], [3.264, 0.564, 11.705], [9.357, 4.074, 5.697], [6.7, 7.83, 8.163], [0.802, 9.751, 7.177], [9.108, 6.554, 12.322], [0.252, 5.694, 8.658], [4.373, 0.968, 5.599], [9.897, 6.681, 7.658], [2.63, 5.498, 5.715], [6.458, 5.147, 9.071], [3.447, 0.871, 8.6], [7.747, 1.604, 11.733], [0.641, 9.807, 9.688], [5.466, 3.244, 10.726], [1.03, 5.636, 12.434], [7.42, 2.819, 6.419], [1.883, 1.278, 8.417], [3.84, 7.392, 17.461], [0.444, 3.66, 5.609], [4.423, 2.023, 8.036], [1.805, 4.212, 6.341], [0.62, 0.262, 8.417], [7.144, 9.494, 12.198], [3.784, 10.035, 7.739], [9.432, 7.019, 6.118], [6.34, 7.835, 6.585], [4.205, 10.214, 12.659], [10.003, 5.655, 10.104], [6.15, 6.759, 9.34], [4.854, 6.932, 15.054], [8.34, 2.939, 5.011], [7.462, 1.465, 7.352], [5.052, 1.022, 15.617], [3.662, 0.398, 10.126], [4.082, 3.576, 11.561], [7.609, 6.248, 11.844], [3.519, 7.468, 15.81], [3.541, 6.37, 6.764], [8.438, 3.956, 7.095], [7.836, 0.042, 9.756], [2.795, 9.296, 5.441], [6.796, 3.893, 10.081], [5.598, 9.187, 6.021], [9.633, 10.302, 11.805], [0.24, 7.899, 5.574], [0.512, 9.625, 11.265], [8.184, 4.036, 21.37], [1.574, 5.786, 19.404], [10.636, 5.824, 17.942], [9.947, 5.559, 15.724], [8.183, 11.037, 21.37], [4.345, 2.282, 21.867], [2.353, 0.96, 15.132], [1.68, 7.531, 22.962], [8.227, 2.284, 23.327], [10.712, 7.533, 21.568], [10.711, 4.033, 21.57], [7.976, 4.198, 19.406], [2.974, 5.782, 23.338], [1.68, 4.031, 22.962], [9.338, 9.325, 19.609], [3.656, 9.137, 15.564], [10.095, 2.52, 16.028], [8.227, 5.784, 23.325], [6.934, 4.031, 22.957], [4.007, 9.238, 19.669], [9.597, 5.782, 21.854], [2.757, 4.023, 19.125], [8.745, 2.91, 12.792], [7.944, 10.899, 19.343], [0.534, 2.282, 23.383], [1.24, 4.048, 17.644], [6.914, 2.701, 16.235], [5.788, 2.281, 23.388], [8.608, 1.475, 14.141], [9.099, 2.295, 19.696], [1.68, 11.031, 22.963], [0.533, 5.783, 23.384], [2.934, 7.535, 21.381], [9.417, 5.837, 19.701], [8.481, 3.933, 15.875], [9.174, 4.133, 17.822], [5.217, 2.266, 17.497], [10.71, 11.031, 21.571], [9.69, 9.451, 15.862], [4.072, 2.202, 19.513], [5.458, 11.032, 21.575], [6.934, 7.53, 22.956], [2.974, 2.285, 23.339], [5.787, 9.28, 23.388], [2.602, 7.562, 19.23], [9.597, 2.282, 21.855], [1.501, 2.332, 19.497], [2.932, 4.036, 21.379], [8.185, 7.536, 21.37], [7.914, 7.564, 19.278], [9.228, 7.477, 17.715], [2.975, 9.284, 23.336], [4.346, 9.281, 21.865], [6.809, 9.233, 19.608], [10.484, 9.318, 17.786], [5.787, 5.781, 23.388], [8.226, 9.283, 23.324], [7.825, 4.167, 13.957], [2.544, 11.048, 19.253], [10.516, 2.315, 18.02], [0.533, 9.28, 23.384], [5.458, 4.032, 21.575], [9.044, 11.12, 17.72], [6.934, 11.03, 22.957], [9.598, 9.282, 21.854], [1.072, 11.079, 17.707], [6.424, 0.698, 18.036], [6.677, 7.609, 17.608], [5.458, 7.531, 21.573], [4.345, 5.781, 21.866], [2.932, 11.038, 21.38], [4.055, 5.742, 19.663], [7.099, 5.435, 16.179], [5.623, 8.799, 13.487], [6.62, 6.617, 13.072], [2.292, 6.598, 15.282], [6.364, 3.498, 18.621], [5.336, 9.261, 17.953], [1.505, 9.295, 19.432], [0.312, 1.072, 14.489], [1.19, 7.6, 17.653], [3.678, 10.969, 17.492], [8.174, 7.524, 15.818], [5.769, 5.064, 14.324], [4.331, 4.282, 12.977], [6.81, 9.157, 15.277], [6.866, 5.873, 19.549], [7.657, 11.063, 15.846], [5.468, 5.669, 17.907], [10.644, 3.007, 13.372], [1.106, 5.028, 14.404], [4.023, 3.944, 17.408]]}, "notes_on_the_results": {"known_limit": "Where our DFT code holds a lanthanide's 4f shell in the core, it uses pslibrary's PAW files with an added f projector. That projector was set by agreement with VASP, so a repeat in VASP isn't wholly independent. "}, "run_times": ["melt and quench of 2 cells with the learned potential PET-MAD, 64 runs (164 atoms): 2,441 to 5,552 s each on 4 vCPUs (AMD EPYC, Intel Xeon).", "r²SCAN relaxation in our DFT code, 128 runs (164 atoms): 108 to 2,228 s each on 16 vCPUs (AMD EPYC, Intel Xeon).", "HSE06 single point in our DFT code, 4 runs (164 atoms): 458 to 1,429 s each on 16 vCPUs (AMD EPYC, Intel Xeon)."]}